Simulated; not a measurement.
{"formula": "BaMo(BO3)2", "space_group": "P-1", "property": "surface energy and band edges", "of": {"face": "(0 0 1)", "termination": "half a plane of Ba, with BO3 at 1.66 Å beneath it as cut"}, "method": {"name": "r²SCAN+U (U = 2.7 eV on Mo) on a slab", "program": "dft"}, "notes": ["The cut leaves half of one plane on each side, and a face that ends in a whole plane can have very different values.", "The cut breaks 17.9 Ba–O (2.74 to 3.22 Å) bonds per nm², for the two new faces together.", "The slab is bare and stoichiometric. A learned potential (PET-OMat) chose its cut and starting positions, from which r²SCAN+U relaxed it, with its middle held.", "The remaining notes are on the crystal's structure and ground state.", "The gap in r²SCAN+U may be too narrow, but a U on Mo or W can also open a gap in a crystal that is really a metal.", "r²SCAN+U can choose the wrong magnetic order, or give one to a crystal that really has none.", "With a U, an order of the d orbitals can distort a crystal far more than it really does."], "caution": "Some of these results are doubtful; see the notes after them.", "structure": {"cell": {"a": 5.026, "b": 5.113, "c": 6.322, "alpha": 91.62, "beta": 111.6, "gamma": 119.34}, "sites": [["Ba", "1a", 0, 0, 0], ["Mo", "1g", 0, 0.5, 0.5], ["B", "2i", 0.462, 0.2264, 0.6999], ["O", "2i", 0.2284, 0.5505, 0.2912], ["O", "2i", 0.2457, 0.3155, 0.7012], ["O", "2i", 0.3977, 0.9395, 0.7209]], "relaxed_in": "r²SCAN+U (U = 2.7 eV on Mo)", "starting_structure": "a calculated one from the Alexandria database", "slab": {"atoms": 60, "thickness_A": 17.0, "surface_cell": {"a": 5.03, "b": 8.91, "gamma": 89.9}}}, "values": {"surface_energy_J_per_m2": null, "ionisation_energy_eV": null, "electron_affinity_eV": null}, "ground_state": {"method": "r²SCAN+U", "program": "dft", "energy_above_hull_meV_per_atom": 29, "magnetic_order": "antiferromagnetic"}, "notes_on_the_results": {"notes": ["More than 3.5 Å below the face, neighbouring atoms move 0.7 Å against each other as the slab relaxes, so it may no longer be a piece of this crystal. So its figures are unreliable, and none is given as a value.", "In the slab's middle, the orbitals that have a U started from the crystal's own filling. Near its faces they went on from a thinner slab's, which had started from that too. The free atoms were slightly shaken. Some or all of the outer Mo ions ended in another filling than the crystal's. The outer ions' other fillings weren't searched, and one may lie lower.", "The remaining notes are on the crystal's structure and ground state.", "The crystal's relaxation began in space group R-3 with 10 atoms in the primitive cell, and didn't keep that symmetry."], "on_the_method": {"known_error": "None applies, since it gives no value."}}, "run_times": {"this_property": ["The learned potential PET-OMat, first guess at the structure, which DFT may not use (20 atoms): 9 s on 4 vCPUs (AMD EPYC).", "The learned potential PET-OMat, screening and relaxations of candidate slabs, 4 runs: from 96 s (at most 96 atoms, 1 face) to 16 min (at most 200 atoms, 4 faces) on 16 vCPUs (AMD EPYC), summing to 34 min.", "r²SCAN+U relaxation in a fixed cell, 8 runs (spin-polarised): from 28 s (20 atoms, 56 k-points, 7 steps) to 6.3 min (100 atoms, 6 k-points, cell with vacuum, 7 steps) on 16 vCPUs, summing to 23 min.", "r²SCAN+U single point, 9 runs (spin-polarised): from 8 s (20 atoms, 56 k-points) to 83 s (100 atoms, 8 k-points, cell with vacuum) on 16 vCPUs, summing to 6.2 min.", "r²SCAN+U single point with band energies, 3 runs (spin-polarised): from 9 s (20 atoms, 30 k-points, bands at 1 k-point) to 7.8 min (100 atoms, 8 k-points, bands at 17 k-points, cell with vacuum) on 16 vCPUs (Intel Xeon), summing to 11 min.", "HSE06 single point with band energies, 2 runs (20 atoms, 30 k-points, bands at 4 k-points, spin-polarised): 28 to 45 s each on 16 vCPUs.", "PBEsol+U single point, 2 runs (20 atoms, 18 k-points, spin-polarised): 9 to 10 s each on 4 vCPUs (AMD EPYC).", "PBEsol+U search for the lowest filling of the orbitals (20 atoms, 18 k-points, spin-polarised, light settings): 47 s on 4 vCPUs (AMD EPYC).", "HSE06 single point (60 atoms, 4 k-points, spin-polarised, cell with vacuum): 34 min on 16 vCPUs (AMD EPYC).", "Together these used 29 vCPU-hours.", "These runs were for 3 cuts of its faces together."]}}